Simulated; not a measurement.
{"formula": "AgAuZn4", "space_group": "C2/m", "property": "orbital make-up of the electronic states", "method": {"name": "r²SCAN, with Löwdin's projections of the states", "program": "our DFT code", "known_error": "In our tests on 61 crystals, our DFT code and VASP agreed within 0.05 eV on a centre and 1 point on a share nine times in ten, but another choice of orbitals often changes a share by 10 to 60% of itself, and typically moves a centre by 0.1 eV, or by 0.3 for an early metal's d and 0.7 for a metal's p."}, "notes": ["Our DFT code projects the states on free atoms' orbitals, made orthogonal by Löwdin's method, and our own script averages over energy, so counts and shares are approximate.", "A shell's centre is the mean energy of the middle 80% of its filled states, over all its element's atoms, and its marks are the means around their 10% and 90% points. Its count includes its share of the bonds, so a formally empty shell has one too.", "In our tests against measurement (in arXiv:1505.05245 and arXiv:2007.11150), r²SCAN put the d states of Zn and Cd 1.6 to 3.2 eV too high.", "Energies are from the Fermi level, and states are counted down to −12 eV, or −17 for Zn 3d. A shell may have gaps between its marks, so its centre is a mean and needn't be a level. Weight in a distant band can pull a mark far out, and the centre too.", "Densities of states are of both spins, and are converged to about 5%, except beside narrow peaks and in dips. Those at the Fermi level are averaged over about 0.1 eV, so beside a steep edge they take in its tail.", "These states are calculated without spin–orbit coupling, which would split Au 5d."], "caution": "Some of these results are doubtful; see the notes after them.", "values": {"filled_shells": {"Ag 4d": {"electrons_per_atom": 9.9, "centre_eV": -5.5, "lower_mark_eV": -7.0, "upper_mark_eV": -4.3}, "Au 5d": {"electrons_per_atom": 9.8, "centre_eV": -5.25, "lower_mark_eV": -7.2, "upper_mark_eV": -3.7}, "Zn 3d": {"electrons_per_atom": 10.0, "centre_eV": -7.96, "lower_mark_eV": -8.5, "upper_mark_eV": -7.3}}, "states_at_the_fermi_level_per_eV_per_atom": 0.21, "mean_states_per_eV_per_atom_in_ranges_from_the_fermi_level": {"−1.5 to 0 eV": 0.25, "−0.3 to 0 eV": 0.22, "0 to 0.3 eV": 0.2, "0 to 1.5 eV": 0.25}, "shares_at_the_fermi_level_percent": {"Au 5d": 4, "Ag 4d": 2, "Zn 3d": 1, "the rest": 93}, "states_at_the_fermi_level_per_eV_per_atom_of_its_element": {"Ag 4d": 0.026, "Au 5d": 0.045, "Zn 3d": 0.005}}, "structure": {"cell": {"a": 11.264, "b": 2.888, "c": 5.77, "beta": 104.86}, "sites": [["Ag", "2a", 0, 0, 0], ["Au", "2c", 0, 0, 0.5], ["Zn", "4i", 0.3267, 0, 0.1651], ["Zn", "4i", 0.329, 0, 0.6626]], "relaxed_in": "r²SCAN", "starting_structure": "a calculated one from the Alexandria database"}, "ground_state": {"method": "r²SCAN", "program": "our DFT code", "energy_above_hull_meV_per_atom": 64, "magnetic_order": "none"}, "notes_on_the_results": {"notes": ["Within 1.5 eV of the Fermi level the density of states, per eV and atom and averaged over about 0.1 eV, is highest (0.31) at +1.30 eV. Within 1.5 eV of the Fermi level it is lowest (0.20) at +0.50 eV.", "The rest of the states lies in shells that aren't named, such as most elements' outer s, or in no orbital, as between the atoms. At the Fermi level it is so large that the named shells are a poor description. Most metals' empty p shells aren't projected on, so their neighbours' counts and shares take in part of that weight.", "The remaining notes are on the crystal's structure and ground state.", "Started from a learned potential's guess instead, DFT relaxes the crystal into another form, with space group C2/m and 15.06 Å³ per atom, which is 21 meV per atom lower, and which the energy above the hull doesn't count."]}, "run_times": {"this_property": ["Our DFT code, r²SCAN single point with density of states (6 atoms, 1,183 k-points, 6,348-point k-mesh for the density of states): 22 s on 16 vCPUs (AMD EPYC)."]}}